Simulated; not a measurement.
{"formula": "RhSn4S8", "space_group": "R-3m", "property": "orbital make-up of the electronic states", "method": {"name": "r²SCAN, with Löwdin's projections of the states", "program": "our DFT code", "known_error": "In our tests on 61 crystals, our DFT code and VASP agreed within 0.05 eV on a centre and 1 point on a share nine times in ten, but another choice of orbitals often changes a share by 10 to 60% of itself, and typically moves a centre by 0.1 eV, or by 0.3 for an early metal's d and 0.7 for a metal's p."}, "notes": ["Our DFT code projects the states on free atoms' orbitals, made orthogonal by Löwdin's method, and our own script averages over energy, so counts and shares are approximate.", "A shell's centre is the mean energy of the middle 80% of its filled states, over all its element's atoms, and its marks are the means around their 10% and 90% points. Its count includes its share of the bonds, so a formally empty shell has one too.", "Energies are from the Fermi level, and states are counted down to −12 eV, or −17 for Sn 5s, Sn 5p and S 3p. A shell may have gaps between its marks, so its centre is a mean and needn't be a level. Weight in a distant band can pull a mark far out, and the centre too.", "Densities of states are of both spins, and are converged to about 5%, except beside narrow peaks and in dips. Those at the Fermi level are averaged over about 0.1 eV, so beside a steep edge they take in its tail.", "The rest of the states lies in shells that aren't named, such as most elements' outer s, or in no orbital, as between the atoms. Most metals' empty p shells aren't projected on, so their neighbours' counts and shares take in part of that weight.", "These states are calculated without spin–orbit coupling, which would split Sn 5p."], "caution": "The crystal's structure or ground state is in some doubt; see the notes after the results.", "structure": {"cell": {"a": 7.471, "c": 17.937}, "sites": [["Rh", "3a", 0, 0, 0], ["Sn", "3b", 0, 0, 0.5], ["Sn", "9d", 0.5, 0, 0.5], ["S", "6c", 0, 0, 0.2488], ["S", "18h", 0.152, 0.848, 0.0805]], "relaxed_in": "r²SCAN", "starting_structure": "a calculated one from the Alexandria database"}, "values": {"filled_shells": {"Rh 4d": {"electrons_per_atom": 8.0, "centre_eV": -2.96, "lower_mark_eV": -5.7, "upper_mark_eV": -1.4}, "Sn 5s": {"electrons_per_atom": 1.4, "centre_eV": -8.14, "lower_mark_eV": -14.1, "upper_mark_eV": -2.8}, "Sn 5p": {"electrons_per_atom": 1.9, "centre_eV": null, "lower_mark_eV": null, "upper_mark_eV": -2.7}, "S 3p": {"electrons_per_atom": 4.5, "centre_eV": -3.95, "lower_mark_eV": -7.1, "upper_mark_eV": -1.9}}, "states_at_the_fermi_level_per_eV_per_atom": 0.25, "mean_states_per_eV_per_atom_in_ranges_from_the_fermi_level": {"−1.5 to 0 eV": 0.11, "−0.3 to 0 eV": 0.18, "0 to 0.3 eV": 0.29, "0 to 1.5 eV": 0.43}, "shares_at_the_fermi_level_percent": {"Rh 4d": 31, "S 3p": 31, "Sn 5p": 17, "Sn 5s": 10, "the rest": 10}, "states_at_the_fermi_level_per_eV_per_atom_of_its_element": {"Rh 4d": 1.0, "Sn 5s": 0.08, "Sn 5p": 0.14, "S 3p": 0.12}}, "ground_state": {"method": "r²SCAN", "program": "our DFT code", "energy_above_hull_meV_per_atom": 56, "magnetic_order": "ferromagnetic"}, "notes_on_the_results": {"notes": ["Part of Sn 5p lies far down, among the s bands, which pull its lower mark down to −14.4 eV, and can pull its centre too, which comes out at −6.97 eV, so neither is given as a value.", "Within 1.5 eV of the Fermi level the density of states, per eV and atom and averaged over about 0.1 eV, is highest (0.67) at +1.20 eV. It stays above half of that from +0.48 to +1.43 eV. Within 1.5 eV of the Fermi level it is lowest (0.002) at −0.80 eV.", "The remaining notes are on the crystal's structure and ground state.", "DFT often gives a metal weak moments that the real one lacks, so this one's may not be real.", "The moments vanish in a run with spin–orbit coupling, so the magnetic order that is given may exist only without it."]}, "run_times": {"this_property": ["Our DFT code, r²SCAN single point with density of states, 3 runs (13 atoms, 11×11×11 k-mesh for the density of states, spin-polarised): from 94 s (9×9×9 k-mesh) to 2.2 min (6×6×6 k-mesh) on 16 vCPUs (AMD EPYC), summing to 5.3 min."]}}